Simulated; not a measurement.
{"formula": "RbZnF3", "space_group": "P6_3/mmc", "property": "Seebeck coefficient against doping and temperature", "of": {"carriers": "holes"}, "method": {"name": "Boltzmann equation at a constant relaxation time, on r²SCAN's bands with spin–orbit coupling", "program": "The DFT code and BoltzTraP2 26.3.1", "known_error": "In our only tests with gaps over 1 eV in r²SCAN, on three oxides and TiCoSb, whose gaps reach 2.2 eV, it fell short of all 14 measured coefficients, typically by a third. Our checks add no k-points between the lines that a note describes, so a value can occasionally be off by several times what they show, above all where many bands cross near an edge, as in a supercell."}, "notes": ["Each mass is that of one parabolic band with as many holes and the same conductivity or Seebeck coefficient.", "The values without an axis are for grains of all orientations side by side.", "While one sign of carrier conducts, the coefficient depends on how the relaxation time changes with energy, and not on its length. The second set of values has scattering in proportion to the density of states, which in doped crystals missed measurements by more, nearly always falling short, and sometimes had the wrong sign.", "Doping only moves the Fermi level in the static crystal's bands, which is crude at 10²¹ per cm³. Phonon drag and polarons are left out, and whether the crystal can be so doped or so heated isn't calculated.", "The remaining notes are on the crystal's structure and ground state.", "The gap of a halide in r²SCAN is typically 25 to 35% too narrow, by our tests."], "caution": "Some of these results are doubtful; see the notes after them.", "values": {"net_doping_per_cm3": [1e+18, 1e+19, 1e+20, 1e+21], "seebeck_coefficient_microvolt_per_K": {"300 K": [810, 611, 413, 213], "600 K": [841, 642, 444, 242], "900 K": [853, 655, 456, 255]}, "seebeck_coefficient_with_scattering_by_density_of_states_microvolt_per_K": {"300 K": [837, 639, 441, 247], "600 K": [887, 689, 490, 290], "900 K": [893, 694, 496, 294]}, "seebeck_coefficient_by_axis_microvolt_per_K": {"a": {"300 K": [822, 624, 425, 225], "600 K": [849, 650, 452, 250], "900 K": [859, 661, 462, 260]}, "c": {"300 K": [762, 563, 364, null], "600 K": [null, null, null, null], "900 K": [null, null, null, null]}}, "conductivity_over_relaxation_time_1e18_per_ohm_m_s": {"300 K": [0.0044, 0.044, 0.44, 4.3], "600 K": [0.0039, 0.039, 0.39, 3.8], "900 K": [0.0035, 0.035, 0.35, 3.4]}, "conductivity_over_relaxation_time_by_axis_1e18_per_ohm_m_s": {"a": {"300 K": [0.0053, 0.053, 0.53, 5.3], "600 K": [0.005, 0.05, 0.5, 5.0], "900 K": [0.0047, 0.047, 0.47, 4.6]}, "c": {"300 K": [0.0028, 0.028, 0.28, null], "600 K": [null, null, null, null], "900 K": [null, null, null, null]}}, "fermi_level_below_the_valence_band_top_eV": {"300 K": [-0.19, -0.13, -0.07, -0.01], "600 K": [-0.42, -0.3, -0.18, -0.05], "900 K": [-0.65, -0.48, -0.3, -0.11]}, "conductivity_mass_in_electron_masses": {"300 K": [6.3, 6.3, 6.4, 6.5], "600 K": [7.2, 7.2, 7.2, 7.4], "900 K": [8.0, 8.0, 8.0, 8.2]}, "seebeck_mass_in_electron_masses": {"300 K": [12, 12, 11, 11], "600 K": [7.4, 7.4, 7.3, 6.9], "900 K": [5.4, 5.4, 5.4, 5.1]}, "highest_power_factor_over_relaxation_time_1e10_W_per_m_K2_s": {"300 K": 20, "600 K": 22, "900 K": 22}, "doping_at_that_power_factor_per_cm3": {"300 K": 1e+21, "600 K": 1e+21, "900 K": 1e+21}, "seebeck_coefficient_at_that_power_factor_microvolt_per_K": {"300 K": 213, "600 K": 242, "900 K": 255}, "gap_of_these_bands_eV": 5.03}, "structure": {"cell": {"a": 5.889, "c": 14.405}, "sites": [["Rb", "2b", 0, 0, 0.25], ["Rb", "4f", "1/3", "2/3", 0.0957], ["Zn", "2a", 0, 0, 0], ["Zn", "4f", "1/3", "2/3", 0.6536], ["F", "6h", 0.5167, 0.0334, 0.25], ["F", "12k", 0.1656, 0.3312, 0.5799]], "relaxed_in": "r²SCAN", "starting_structure": "a measured one from the Crystallography Open Database"}, "ground_state": {"method": "r²SCAN", "program": "dft", "energy_above_hull_meV_per_atom": 0, "magnetic_order": "none"}, "notes_on_the_results": {"notes": ["The holes are so heavy that they may hop rather than move in bands, which the calculation assumes.", "The bands have a gap of 5.03 eV, against a gap of 5.04 eV without spin–orbit coupling.", "The sums count the calculated bands' states within 1.2 eV of the band edges, with BoltzTraP2's limit on the Fermi function's argument (fd._FD_XMAX) set to 60. For the second set, our script finds the mean squared velocity at each energy in bins of 0.005 meV, on up to eight randomly shifted k-meshes.", "BoltzTraP2 interpolated the bands from 112 k-points that symmetry leaves distinct, and misses further points near the edges by about 1 meV. The crystal's lattice planes lie up to 14.4 Å apart, so each k-point near a band edge was put on a line of 12 across the zone, at right angles to those planes. As a check, the sums were repeated with lines of half as many, and with a Fourier series that is smoother from one line to the next, each time with other random shifts. That changes the given tables of Seebeck coefficients and conductivities by 5% or less, with a coefficient's size taken as at least 86 μV/K and at most 500. Any that it changes by over 5%, or doesn't give, is null, as is an axis's coefficient wherever its conductivity is. So is any mass or power factor that rests on one, or itself changes by over 10%, or whose best doping isn't settled.", "The highest power factor is sought among the dopings of 10¹⁷ to 10²¹ per cm³ that give the coefficient the carriers' own sign, and leave the Fermi level within 0.5 eV of the gap. At 300, 600 and 900 K it is still rising at one of those limits."]}, "run_times": {"this_property": ["r²SCAN+SOC single point with band energies, 3 runs (30 atoms, 32 k-points): from 28 s (bands at 10 k-points) to 59 s (bands at 41 k-points) on 16 vCPUs (Intel Xeon), summing to 2.1 min.", "r²SCAN+SOC single point with band energies (30 atoms, 32 k-points, bands at 79 k-points): 3.4 min on 16 vCPUs (Intel Xeon).", "BoltzTraP2, band interpolation and Boltzmann transport, 3 runs (30 atoms, 14 bands): from 22 s to 23 s (both of those: 112 irreducible k-points) on 4 vCPUs (AMD EPYC), summing to 68 s.", "Together these used 92 vCPU-minutes."]}}